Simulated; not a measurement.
{"formula": "BiSnSbO6", "space_group": "P312", "property": "point defect", "of": {"defect": "Ni on Sn's site"}, "method": {"name": "HSE06 supercell at one k-point, with the atoms held where r²SCAN left them after a search in PBEsol, and corrected for its size", "program": "VASP 6.6.1, with our DFT code for the band gap and the permittivities, and pydefect 0.10.1 for the correction", "known_error": "Twelve levels of V to Ni in five semiconductors, none an oxide or halide, lay 0.2 eV too near the valence band on average and up to 0.75."}, "notes": ["Charges from 0 to −4 were calculated, in a supercell of 72 atoms whose images lie 9.9 Å apart. There, at one mean-value k-point, away from Γ, VASP relaxed 23 defect structures with PBEsol, and then, with r²SCAN, the best at each charge that the defect held. A relaxation stops, often at its first step in the second functional, once it is predicted to gain under 4 meV more in the first or 8 meV in the second, and that gain is counted. One that runs out of steps may have up to 50 meV left. The size correction (after Kumagai and Oba) uses a static permittivity of 23 to 25 by axis.", "Only the nearest neighbours are listed, so longer bonds may be left out.", "The remaining notes are on the crystal's structure and ground state.", "With spin–orbit coupling a gap in r²SCAN is usually too narrow, so it needn't be nearer the real one than the gap without."], "caution": "Some of these results are doubtful; see the notes after them.", "structure": {"cell": {"a": 5.357, "c": 4.965}, "sites": [["Bi", "1a", 0, 0, 0], ["Sn", "1d", "1/3", "2/3", 0.5], ["Sb", "1f", "2/3", "1/3", 0.5], ["O", "6l", 0.3697, 0.01, 0.2791]], "relaxed_in": "r²SCAN", "starting_structure": "a calculated one, made by putting other elements into a structure from the Materials Project or the Crystallography Open Database and relaxing it with the learned potential PET-OMat"}, "values": {"host_band_gap_eV": 3.45, "stable_charges": [0, -1, -2], "further_charges_may_be_stable": true, "transition_levels": [{"charges": "0/-1", "above_valence_band_eV": 0.61, "below_conduction_band_eV": 2.84}, {"charges": "-1/-2", "above_valence_band_eV": 0.84, "below_conduction_band_eV": 2.6}]}, "ground_state": {"method": "r²SCAN", "program": "our DFT code", "energy_above_hull_meV_per_atom": 30, "magnetic_order": "none"}, "notes_on_the_results": {"notes": ["VASP then ran HSE06 on four of the defect's structures and on the perfect cell, with the atoms held. Those are the states that were stable in r²SCAN or might become so, with any other spin that lay lowest in PBEsol but that neither of the two could hold, and the hybrid hasn't tested any other charge. The valence-band top is the perfect cell's highest level, moved by r²SCAN's step from its k-point to the true top, and the gap of 3.4 eV is HSE06's by our DFT code. These values leave out spin–orbit coupling, which narrows the ground state's gap by 0.39 eV.", "As the Fermi level rises through the gap, the defect's charge goes from 0 to −1, then −2. (0/−1) lies 0.61 eV above the valence-band top and 2.84 eV below the conduction-band bottom. (−1/−2) lies 0.84 eV above the valence-band top and 2.60 eV below the conduction-band bottom. No positive state was found to be stable in the gap.", "Counting from the valence-band top, the study from r²SCAN's energies, in the same gap, has (0/−1) at 1.22 eV; (−1/−2) at 1.38 eV.", "At a charge of −2, with two unpaired electrons and 87% of the atoms' spin on one Ni, it has 6 O at 2.06 Å, where Sn had 6 O at 2.07 Å. At a charge of −1, with one unpaired electron and 78% of the atoms' spin on one Ni, it has 6 O at 1.91 to 2.08 Å, where Sn had 6 O at 2.07 Å. At a charge of 0, it has 6 O at 1.90 Å, where Sn had 6 O at 2.07 Å.", "Where Ni has a partly filled d or f shell, its levels are less sure, since its structures and spins come from semilocal functionals, and a hybrid too can misplace such a shell. No run was made at a positive charge, since the search stops where PBEsol shows no level of the defect's own for more holes, so such a state isn't ruled out.", "The charge −1 is stable by only 0.11 eV, which is within this method's error, so it may not be stable at all. In such a compound of Bi, HSE06's gap may be too wide as well as too narrow, and the levels' depths err with it.", "Another form of this crystal is 1 meV per atom lower, so this one may be unstable to a distortion that this supercell can't hold.", "The remaining notes are on the crystal's structure and ground state.", "Without spin–orbit coupling, a wide gap in r²SCAN of an oxide of Bi is typically within about 10% of the measured edge of absorption."]}, "run_times": {"this_property": ["Our DFT code, r²SCAN single point (9 atoms, 96 k-points): 7 s on 4 vCPUs (AMD EPYC).", "Our DFT code, HSE06 single point with band energies (9 atoms, 96 k-points, bands at 2 k-points): 46 s on 16 vCPUs (Intel Xeon).", "Our DFT code, r²SCAN single point with band energies (9 atoms, 150 k-points, bands at 4 k-points): 14 s on 4 vCPUs (Intel Xeon).", "Our DFT code, r²SCAN DFPT Γ-point phonons, permittivity and Born charges with their ground state (9 atoms, 96 k-points, further k-points of its own for the field's response): 39 s on 16 vCPUs (Intel Xeon).", "pydefect, finite-size charge corrections, 26 runs: 2 to 5 s each on 4 vCPUs (AMD EPYC), summing to 77 s.", "Its runs, timed or not, include those on the perfect crystal, and the semilocal search for the defect's structures."]}}